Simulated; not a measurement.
{"formula": "SiC", "space_group": "P3m1", "property": "second-order optical susceptibility", "method": {"name": "r²SCAN perturbation theory to third order, for the electrons at low frequency with the ions held", "program": "Our DFT code, with our own scripts for the figures over directions", "known_error": "In our tests on 17 crystals with gaps over 1.5 eV in r²SCAN, a main entry was typically 15% from the one measured with infrared light and at worst 3 times it, in NaNO₂, and small entries were far rougher."}, "notes": ["The response has local fields but no excitons, and keeps r²SCAN's own gap, which is about 2.5 eV on its k-mesh, though a mesh can miss the band edges.", "d is half of χ⁽²⁾, in Voigt's notation with x along a and z along c. Symmetry, and Kleinman's at low frequency, gives the entries that aren't listed, and all change sign in the inverted crystal.", "A powder's d is Kurtz and Perry's root mean square over orientations, which ignores phase matching. The largest d is a size, without its sign.", "The remaining notes are on the crystal's structure and ground state.", "The gap in r²SCAN is typically 20 to 30% too narrow, by our tests."], "caution": "The crystal's structure or ground state is in some doubt; see the notes after the results.", "structure": {"cell": {"a": 3.078, "c": 12.593}, "sites": [["Si", "1a", 0, 0, 0], ["Si", "1a", 0, 0, 0.4005], ["Si", "1b", "1/3", "2/3", 0.2001], ["Si", "1b", "1/3", "2/3", 0.6005], ["Si", "1c", "2/3", "1/3", 0.8003], ["C", "1a", 0, 0, 0.15], ["C", "1a", 0, 0, 0.5509], ["C", "1b", "1/3", "2/3", 0.3505], ["C", "1b", "1/3", "2/3", 0.7505], ["C", "1c", "2/3", "1/3", 0.9503]], "relaxed_in": "r²SCAN", "starting_structure": "a calculated one from the Materials Project"}, "values": {"powder_d_pm_per_V": 6.59, "largest_d_with_pump_and_harmonic_polarised_alike_pm_per_V": 9.45, "light_polarised_for_that_d": "along c", "d_pm_per_V": {"d33": 9.45, "d31": -5.52, "d22": -4.77}, "refractive_indices_for_light_polarised": {"across c": 2.554, "along c": 2.59}, "miller_ratio_pm_per_V": 0.038}, "measured": ["Measured on SiC (α): refractive index 2.648 (at 589 nm, in the basal plane, mean for alpha-type).", "Measured on SiC (6H, P63mc): refractive index 2.68 (at 620 nm, along c, 293 K).", "Measured on SiC (6H, P63mc): refractive index 2.65 (at 620 nm, in the basal plane, 293 K).", "Measured on SiC (moissanite, P63mc): refractive index 2.654 (single crystal, at 755 nm, along c).", "Measured on SiC (hexagonal, P63mc): refractive index 2.648 (at 589 nm, in the basal plane, 300 K).", "Measured on SiC (4H, P63mc): refractive index 2.7033 (at 616 nm, along c, prism)."], "ground_state": {"method": "r²SCAN", "program": "our DFT code", "energy_above_hull_meV_per_atom": 0, "magnetic_order": "none"}, "notes_on_the_results": {"notes": ["Miller's ratio is the powder's d over the cube of the mean linear susceptibility. The run bounds its own numerical error at 0.16 pm/V in an entry of d.", "The remaining notes are on the crystal's structure and ground state.", "Another structure of this formula is level with the crystal within the error of its estimate. The estimate rests on a stored DFT result in VASP's r²SCAN, shifted by a fit to the scale of our DFT code's r²SCAN. Only the shift depends on a structure that a learned potential relaxed."]}, "run_times": {"this_property": ["Our DFT code, r²SCAN DFPT Raman tensors and χ⁽²⁾ with their ground state (10 atoms, 50 k-points, 784-point k-mesh for the field's response in a reduced basis): 5.2 min on 16 vCPUs (AMD EPYC)."]}}